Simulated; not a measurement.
{"formula": "CaRhZn", "space_group": "Pnma", "property": "electric field gradients and quadrupole couplings", "method": {"name": "r²SCAN", "program": "dft", "known_error": "In our tests on 74 crystals, 83 quadrupole couplings of various elements lay typically 10% from the measured ones, and within 25% four times in five, though small ones can be far off."}, "notes": ["The gradients are for atoms at rest. Vzz is the tensor's principal value of largest size. A coupling is the size of eQVzz/h, for the isotope's tabulated quadrupole moment Q (Stone, IAEA, INDC(NDS)-0833, 2021)."], "caution": "Some of these results are doubtful; see the notes after them.", "values": {"sites": {"Ca": {"Vzz_1e21_V_per_m2": -0.92, "asymmetry": 0.92, "isotope": "43Ca", "quadrupole_coupling_size_MHz": 0.904, "highest_NQR_line_MHz": 0.176}, "Rh": {"Vzz_1e21_V_per_m2": 3.51, "asymmetry": 0.69}, "Zn": {"Vzz_1e21_V_per_m2": 2.77, "asymmetry": 0.4, "Vzz_axis": "at 78° to its shortest bond (to Rh)", "isotope": "67Zn", "quadrupole_coupling_size_MHz": 8.17, "highest_NQR_line_MHz": 2.38}}}, "structure": {"cell": {"a": 7.139, "b": 4.37, "c": 7.326}, "sites": [["Ca", "4c", 0.0079, 0.25, 0.1922], ["Rh", "4c", 0.3158, 0.25, 0.9114], ["Zn", "4c", 0.1784, 0.25, 0.5889]], "relaxed_in": "r²SCAN", "starting_structure": "a calculated one from the Open Quantum Materials Database"}, "ground_state": {"method": "r²SCAN", "program": "dft", "energy_above_hull_meV_per_atom": 34, "magnetic_order": "none"}, "notes_on_the_results": {"notes": ["At Ca and Rh, a coarser mesh of k-points may change the gradient by up to a quarter, or by 0.04 × 10²¹ V/m² where it is small.", "Where the asymmetry is near 1, Vzz's sign and axis say little.", "The remaining notes are on the crystal's structure and ground state.", "The crystal lies 34 meV per atom above another structure of this formula, one from Alexandria in space group Imma."]}, "run_times": {"this_property": ["r²SCAN single point with electric field gradients, 2 runs (12 atoms): 8 s (400 k-points) and 37 s (840 k-points) on 16 vCPUs."]}}